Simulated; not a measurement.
{"conductor": "CoSi2 (fluorite)", "space_group": "Fm-3m (225)", "shape": "a free-standing (111) film with both faces ending in Si that, as cut, lies 0.77 Å above the next layer, of Co", "atoms_in_the_bare_cut's_repeat": "Co5Si10", "nominal_thickness_nm_at_r²SCAN's_lattice": 1.53, "series": ["The (111) films of CoSi2 (fluorite) with both faces ending in Si that, as cut, lies 0.77 Å above the next layer, of Co", "Conductors' bare films of about 1.8 nm in thickness"], "about": "The ballistic conductance counts the channels that are open along the current, with the atoms at rest. It's the most that this perfect periodic structure could pass, with ideal contacts, and isn't a resistivity: a real line conducts far less once it's longer than a mean free path, and roughness can scatter its surface's states most.", "method": "Plane-wave PAW DFT in VASP, in r²SCAN, PBEsol and RPBE, at 450 eV, with the datasets Si and Co, about 15 Å of vacuum and no dipole correction. The structure is r²SCAN's, and in PBEsol and RPBE it's scaled evenly to that method's own bulk volume, without being relaxed again. The self-consistent run, which gives the work function, has a Gaussian smearing of 0.06 eV, and k-points that span 60 Å or more. In its fixed potential we took the bands and their slopes at 709 k-points in r²SCAN, on a mesh that is 3 times as fine near the Fermi level. Our own script then continued each level linearly across its cell of that mesh, found the chemical potential at 300 K, and averaged the number of open channels over the electrons' energies. The bulk's values are calculated likewise, along the same direction. The nominal thickness is that of a layer that holds the conductor's atoms at the bulk's mean volume for an atom. The excess energy is at 0 K, over as much of the bulk crystal as its atoms make. 1 fΩ m² is 10⁻¹⁵ Ω m², and one quantum is 77.5 µS.", "structure_found_by": "It's a flat cut through the crystal. It keeps r²SCAN's bulk lattice along its plane, in the shortest repeat. PBEsol relaxed all its atoms, both as cut and from a shaken start with no symmetry. The shaken one ended no lower, to within 6 meV, so r²SCAN then relaxed the other. Longer repeats and other packings weren't searched, so it needn't be the lowest form, and a real film might reconstruct or break up. r²SCAN's relaxation has 0.1 eV of smearing, and k-points that span 40 Å or more. With those it also tried a start with parallel moments and one with mixed signs. No moment of 0.1 μB stayed that lowers the cell by 3 meV, so the final runs start with no spin.", "tests": "Our sums gave free electrons' exact conductance within 1% in one, two and three dimensions, but they can miscount at a node or a small gap, usually upwards, unless the mesh there is very fine. Several metals' bulk conductances are within about 1% of those that a second code, our DFT code, gave by another method, and CoSi's and CuAl2's within 3%. A finer mesh moved most tested bulks' by at most about 1%. In seven films, of Cu, Ru, Mo, NiAl, MoP, CoSi and NbAs, a cutoff of 600 eV, 5 Å more vacuum, denser k-points or a finer mesh for the bands moved r²SCAN's conductance by at most 1.1%, its excess energy by 0.4% and its work function by 0.03 eV (0.7%). ", "lab_check": "The conductance hasn't been checked against measurements. The work functions missed our check, on 24 clean faces of ten elements, in films of 1.5 nm or more, against Derry, Kern and Worth's recommended values (as arXiv:1902.07811 quotes them). On average r²SCAN's were 0.28 eV (5.9%) off, PBEsol's 0.20 eV (4.2%) and RPBE's 0.41 eV (8.7%), mostly too low, where our mark was 5%. Their changes between faces were 38 to 43% off, against a mark of 35%, though about 89% had the right sign.", "results": {"r²SCAN": {"ballistic_conductance_along": {"[10-1]": {"in_quanta_of_2e2_over_h_per_nm_of_width": 15.7, "per_area_of_the_cross_section_per_fOhm_m2": 0.796, "the_bulk's_per_fOhm_m2": 0.799, "over_the_bulk's": 0.996, "quanta_with_the_chemical_potential_shifted_by_eV": {"-0.2": 16.5, "-0.1": 15.9, "+0.1": 15.3, "+0.2": 13.6}, "conductivity_over_the_bulk's_if_all_states_had_one_lifetime": 0.816}, "[1-21]": {"in_quanta_of_2e2_over_h_per_nm_of_width": 15.7, "per_area_of_the_cross_section_per_fOhm_m2": 0.795, "the_bulk's_per_fOhm_m2": 0.812, "over_the_bulk's": 0.979, "quanta_with_the_chemical_potential_shifted_by_eV": {"-0.2": 16.4, "-0.1": 15.9, "+0.1": 15.4, "+0.2": 13.7}, "conductivity_over_the_bulk's_if_all_states_had_one_lifetime": 0.816}}, "density_of_states_at_the_chemical_potential_per_eV_and_atom_of_the_conductor": 0.455, "the_bulk's_density_of_states": 0.32, "work_function_eV": 5.23, "excess_energy_eV_per_atom": 0.171, "excess_energy_per_nominal_surface_J_m2": 1.68}, "PBEsol": {"lengths_scaled_by": 0.9999, "ballistic_conductance_along": {"[10-1]": {"in_quanta_of_2e2_over_h_per_nm_of_width": 15.6, "per_area_of_the_cross_section_per_fOhm_m2": 0.79, "the_bulk's_per_fOhm_m2": 0.804, "over_the_bulk's": 0.982, "quanta_with_the_chemical_potential_shifted_by_eV": {"-0.2": 16.6, "-0.1": 16.2, "+0.1": 15.1, "+0.2": 13.2}, "conductivity_over_the_bulk's_if_all_states_had_one_lifetime": 0.804}, "[1-21]": {"in_quanta_of_2e2_over_h_per_nm_of_width": 15.6, "per_area_of_the_cross_section_per_fOhm_m2": 0.79, "the_bulk's_per_fOhm_m2": 0.819, "over_the_bulk's": 0.965, "quanta_with_the_chemical_potential_shifted_by_eV": {"-0.2": 16.6, "-0.1": 16.1, "+0.1": 15.2, "+0.2": 13.4}, "conductivity_over_the_bulk's_if_all_states_had_one_lifetime": 0.804}}, "density_of_states_at_the_chemical_potential_per_eV_and_atom_of_the_conductor": 0.471, "the_bulk's_density_of_states": 0.337, "work_function_eV": 5.15, "excess_energy_eV_per_atom": 0.175, "excess_energy_per_nominal_surface_J_m2": 1.72}, "RPBE": {"lengths_scaled_by": 1.0134, "ballistic_conductance_along": {"[10-1]": {"in_quanta_of_2e2_over_h_per_nm_of_width": 15.5, "per_area_of_the_cross_section_per_fOhm_m2": 0.771, "the_bulk's_per_fOhm_m2": 0.783, "over_the_bulk's": 0.985, "quanta_with_the_chemical_potential_shifted_by_eV": {"-0.2": 16.5, "-0.1": 16.0, "+0.1": 14.9, "+0.2": 13.1}, "conductivity_over_the_bulk's_if_all_states_had_one_lifetime": 0.806}, "[1-21]": {"in_quanta_of_2e2_over_h_per_nm_of_width": 15.5, "per_area_of_the_cross_section_per_fOhm_m2": 0.771, "the_bulk's_per_fOhm_m2": 0.798, "over_the_bulk's": 0.967, "quanta_with_the_chemical_potential_shifted_by_eV": {"-0.2": 16.4, "-0.1": 15.9, "+0.1": 15.1, "+0.2": 13.3}, "conductivity_over_the_bulk's_if_all_states_had_one_lifetime": 0.806}}, "density_of_states_at_the_chemical_potential_per_eV_and_atom_of_the_conductor": 0.489, "the_bulk's_density_of_states": 0.354, "work_function_eV": 5.0, "excess_energy_eV_per_atom": 0.137, "excess_energy_per_nominal_surface_J_m2": 1.32}}, "agreement_on_the_conductance_per_area": {"[10-1]": {"range_across_methods_as_percent_of_their_mean": 3, "it_is": "within 3% of the bulk's in at least one method"}, "[1-21]": {"range_across_methods_as_percent_of_their_mean": 3, "it_is": "within 3% of the bulk's in at least one method"}}, "inside_the_film": {"about": "In r²SCAN. The shares of the conductance along [10-1] weigh each state by its projections on the atoms' spheres, which favour d orbitals.", "layers": 15, "spacings_of_the_top_layers_in_the_bulk_and_here_A": [[0.767, 0.651], [0.767, 0.775], [1.534, 1.513]], "percent_of_the_conductance_by_layer_from_the_top": [["Si", 3.3], ["Co", 18.3], ["Si", 2.2], ["Si", 1.9], ["Co", 14.0], ["Si", 1.9], ["Si", 1.7], ["Co", 13.8], ["Si", 1.7], ["Si", 1.9], ["Co", 14.0], ["Si", 1.9], ["Si", 2.2], ["Co", 18.3], ["Si", 3.3]]}, "structure_in_r²SCAN": {"repeat_A": [[3.757, 0.0, 0.0], [1.8785, 3.2536, 0.0]], "currents'_directions": {"[10-1]": [1.0, 0.0, 0.0], "[1-21]": [0.0, -1.0, 0.0]}, "atoms_A": [["Si", 0.0, 0.0, 7.618], ["Co", 3.757, 2.169, 8.269], ["Si", 1.878, 1.085, 9.044], ["Si", 3.757, 2.169, 10.557], ["Co", 1.878, 1.085, 11.345], ["Si", 0.0, 0.0, 12.097], ["Si", 1.878, 1.085, 13.647], ["Co", 0.0, 0.0, 14.4], ["Si", 3.757, 2.169, 15.153], ["Si", 0.0, 0.0, 16.703], ["Co", 3.757, 2.169, 17.455], ["Si", 1.878, 1.085, 18.243], ["Si", 3.757, 2.169, 19.756], ["Co", 1.878, 1.085, 20.531], ["Si", 0.0, 0.0, 21.182]]}, "run_times": ["r²SCAN relaxation of a bulk crystal, in VASP, 2 runs (3 atoms): 20 to 49 s each on 16 vCPUs (AMD EPYC).", "r²SCAN bands of a bulk crystal, in VASP (3 atoms): 301 s on 32 vCPUs (AMD EPYC).", "PBEsol relaxation of a bulk crystal, in VASP, 2 runs (3 atoms): 12 to 26 s each on 16 vCPUs (AMD EPYC).", "PBEsol bands of a bulk crystal, in VASP (3 atoms): 138 s on 32 vCPUs (AMD EPYC).", "RPBE relaxation of a bulk crystal, in VASP, 2 runs (3 atoms): 9 to 20 s each on 16 vCPUs (AMD EPYC).", "RPBE bands of a bulk crystal, in VASP (3 atoms): 169 s on 32 vCPUs (AMD EPYC).", "PBEsol relaxation of a film, in VASP, 2 runs (15 atoms): 112 to 454 s each on 16 vCPUs (AMD EPYC).", "r²SCAN relaxation of a film, in VASP (15 atoms): 216 s on 16 vCPUs (AMD EPYC).", "r²SCAN single point of a film, in VASP, 2 runs (15 atoms): 399 to 535 s each on 16 vCPUs (AMD EPYC).", "r²SCAN bands of a film, in VASP (15 atoms): 4,095 s on 16 vCPUs (AMD EPYC).", "r²SCAN single point of a bulk crystal, in VASP (3 atoms): 129 s on 16 vCPUs (AMD EPYC).", "PBEsol bands of a film, in VASP (15 atoms): 1,608 s on 16 vCPUs (AMD EPYC).", "PBEsol single point of a bulk crystal, in VASP (3 atoms): 29 s on 16 vCPUs (AMD EPYC).", "RPBE bands of a film, in VASP (15 atoms): 1,715 s on 16 vCPUs (AMD EPYC).", "RPBE single point of a bulk crystal, in VASP (3 atoms): 45 s on 16 vCPUs (AMD EPYC)."]}